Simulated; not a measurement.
{"formula": "ZrCuSiAs", "space_group": "P4/nmm", "property": "dilute substitutional solute", "of": {"solute": "Ba"}, "method": {"name": "r²SCAN supercell, relaxed in a fixed cell and corrected for its strain", "program": "dft", "known_error": "In pure non-magnetic metals, plain r²SCAN missed 22 measured heats of solution by 0.13 eV on average and up to 0.5, 32 changes of volume by 0.6 Å³ and up to 3.8, with transition metals' the worst, and 18 bindings with a vacancy by 0.07 eV and up to 0.2, and all three heats at saturation were 0.3 to 0.7 eV too high; no compound was checked."}, "notes": ["One atom of Ba took the place of one of Zr or Cu or Si or As in a supercell of 64 atoms that repeats every 10.3 Å, and the atoms were relaxed in the fixed cell. Each of four unlike sites was calculated."], "values": {"replaces": "Zr", "heat_of_solution_from_its_element_eV": 1.33, "chemical_potential_of_the_replaced_atom_for_that_heat_from_its_element_eV": -2.41, "heat_of_solution_at_saturation_eV": 4.0, "change_of_volume_Å3_per_solute_atom": 22.4}, "structure": {"origin_choice": 2, "cell": {"a": 3.65, "c": 9.707}, "sites": [["Zr", "2c", 0.25, 0.25, 0.2785], ["Cu", "2a", 0.75, 0.25, 0], ["Si", "2b", 0.75, 0.25, 0.5], ["As", "2c", 0.25, 0.25, 0.8245]], "relaxed_in": "r²SCAN", "starting_structure": "a calculated one from the Materials Project"}, "ground_state": {"method": "r²SCAN", "program": "dft", "energy_above_hull_meV_per_atom": 14, "magnetic_order": "none"}, "notes_on_the_results": {"notes": ["Its heat of solution on Zr is 1.33 eV, counted from bcc Ba (space group Im-3m). That is for the growth of the host that favours the solute most, with a chemical potential, counted from the element at 0 K, of −2.41 eV for Zr, in equilibrium with elemental Si, solid ZrAs from the Materials Project and solid SiAs (structure by analogy). The heat would be 4.84 eV on Cu, 5.35 eV on Si and 5.90 eV on As, in the growth that favours each. So those differences needn't be site preferences. The Ba prefers the site of Zr to that of Cu by 3.51 eV where the host is grown poorest in Zr or Cu or Si, and the site of Zr to that of Cu by 3.41 eV where it is poorest in As. At saturation the heat on Zr is 4.00 eV, with chemical potentials, counted from the elements at 0 K, of −2.56 eV for Ba and −2.31 eV for Zr, in equilibrium with elemental Si, solid ZrAs from the Materials Project, solid Cu₄Si from our own calculations, solid Ba₃Si₄As₆ (structure by analogy) and solid ZrCu₄Si₂ from Alexandria. That heat depends on how stable solid Cu₄Si, solid Ba₃Si₄As₆ and solid ZrCu₄Si₂ really are, for which only a predicted structure was used. The higher the heat at saturation, the less dissolves.", "With the Ba on Zr, relaxing moves the nearest atoms: 4 As by 0.18 Å outwards; 4 Si by 0.10 Å outwards; 4 Cu by 0.07 Å outwards. The Ba ends 0.16 Å off the site, and as nearest neighbours has 4 As at 2.89 Å, 4 Si at 3.04 Å and 4 Cu at 3.20 Å. By the cell's stress and the host's bulk modulus, each atom of Ba would swell the crystal by 22.4 Å³, or 139% of a mean atom's volume. For the fixed cell's strain, 0.13 eV has been taken off its energy there. For a large misfit, larger cells changed the heats by up to 0.2 eV in our three tests, and may change them by more. This state has no moments, and no run started with one on the solute.", "On Cu the Ba would change the volume by +33.6 Å³, ends 0.51 Å off the site, has next to no moment, and has 5 Cu at 2.72 to 3.16 Å, 4 As at 2.78 to 2.95 Å and 1 Zr at 3.10 Å. On Si it would change the volume by +24.5 Å³, ends 0.57 Å off the site, has next to no moment, and has 2 Zr at 2.76 Å, 4 Si at 2.86 Å and 2 As at 3.16 Å. On As it would change the volume by +19.0 Å³, ends 0.53 Å off the site, has a moment of 0.15 μB, and has 4 Zr at 2.87 Å, 4 Cu at 3.00 Å and 4 Si at 3.22 Å.", "No site between the atoms was calculated. Each cell was relaxed again after the Ba had been pushed 0.3 Å off its place, so that no symmetry could hold it. That lowered the cell's energy by 0.08 eV for the lone Ba on Cu and 0.16 eV for the lone Ba on Si, and the results above are for those forms. A lower form may still have been missed. Zero-point motion and the entropy of vibrations are left out."]}, "run_times": {"this_property": ["Choice of a supercell: 3 s on 16 vCPUs (Intel Xeon).", "r²SCAN single point, 3 runs (8 atoms, 1,176 k-points): 28 to 33 s each on 4 vCPUs (Intel Xeon), summing to 94 s.", "r²SCAN single point, 12 runs (64 atoms): from 24 s (16 k-points, spin-polarised) to 9.8 min (147 k-points) on 16 vCPUs, summing to 30 min.", "r²SCAN relaxation in a fixed cell, 15 runs (64 atoms, 16 k-points): from 17 s (4 steps) to 7.7 min (spin-polarised, 6 steps) on 16 vCPUs, summing to 19 min.", "Together these used 13 vCPU-hours.", "Its runs, timed or not, include those on the perfect crystal, but not any shared ones behind its elements' energies and its competing phases."]}}